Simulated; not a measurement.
{"formula": "CsTlPb2Br6", "space_group": "R3", "property": "Bader charges", "method": {"name": "r²SCAN+rVV10, with Bader's analysis of the density", "program": "our DFT code", "known_error": "In our tests on over 100 crystals, our DFT code's and VASP's mean charges of an element differed by 0.01 e in the median, and by about 0.3 e at most, in perchlorates, where our DFT code's match a calculation with all the electrons."}, "notes": ["A Bader charge is not an oxidation state: in a salt it's usually smaller, and in an alloy it also counts how the atoms share the space.", "Our own script averages the atoms' charges, and gives any maximum of the density on a bond between two like atoms of a non-metal or metalloid to those atoms.", "The values leave out spin–orbit coupling.", "The remaining notes are on the crystal's structure and ground state.", "Without spin–orbit coupling, the gap in r²SCAN+rVV10 of a halide of Tl or Pb is typically about 10% too narrow.", "With spin–orbit coupling a gap in r²SCAN+rVV10 is usually too narrow, so it needn't be nearer the real one than the gap without."], "structure": {"cell": {"a": 8.263, "c": 19.63}, "sites": [["Cs", "3a", 0, 0, 0], ["Tl", "3a", 0, 0, 0.473], ["Pb", "3a", 0, 0, 0.2529], ["Pb", "3a", 0, 0, 0.7581], ["Br", "9b", 0.0112, 0.4043, 0.5113], ["Br", "9b", 0.0186, 0.5805, 0.0143]], "relaxed_in": "r²SCAN+rVV10", "starting_structure": "a calculated one from the Alexandria database"}, "values": {"mean_charges_e": {"Cs": 0.87, "Tl": 0.72, "Pb": 1.2, "Br": -0.67}, "mean_basin_volumes_Å3": {"Cs": 42.4, "Tl": 36.4, "Pb": 24.9, "Br": 42.5}}, "ground_state": {"method": "r²SCAN+rVV10", "program": "our DFT code", "energy_above_hull_meV_per_atom": 51, "magnetic_order": "none"}, "run_times": {"this_property": ["Our DFT code, r²SCAN+rVV10 single point with Bader charges (10 atoms, 5×5×5 k-mesh): 60 s on 4 vCPUs (Intel Xeon)."]}}